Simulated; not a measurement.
{"formula": "AgSbSe3", "space_group": "C2/m", "property": "band gap", "method": {"name": "HSE06, without phonons or spin–orbit coupling", "program": "dft", "known_error": "In our tests HSE06 closed several narrow gaps, of up to 0.3 eV, and an optical one of 0.75 eV. A zero can also be false where the real crystal has a lower symmetry."}, "notes": ["The calculation keeps the crystal's symmetry, so it could miss a gap that needs orbitals or charges to order, or atoms to pair."], "values": {"band_gap_eV": 0.0, "band_gap_with_spin_orbit_eV": null}, "structure": {"cell": {"a": 14.621, "b": 3.913, "c": 10.08, "beta": 112.17}, "sites": [["Ag", "4i", 0.1342, 0, 0.3996], ["Sb", "4i", 0.3013, 0, 0.1788], ["Se", "4i", 0.125, 0, 0.9519], ["Se", "4i", 0.2685, 0, 0.6796], ["Se", "4i", 0.4895, 0, 0.6084]], "relaxed_in": "r²SCAN+rVV10", "starting_structure": "a calculated one from the Alexandria database"}, "ground_state": {"method": "r²SCAN+rVV10", "program": "dft", "energy_above_hull_meV_per_atom": 59, "band_gap_eV": 0.0, "band_gap_with_spin_orbit_eV": 0.0, "magnetic_order": "none"}, "notes_on_the_results": {"notes": ["HSE06 with spin–orbit coupling wasn't run, since so plain a metal would have no gap with it either."]}, "run_times": {"this_property": ["HSE06 single point with band energies (10 atoms, 60 k-points, bands at 14 k-points): 4.1 min on 16 vCPUs (AMD EPYC).", "HSE06 single point (10 atoms, 60 k-points): 55 s on 16 vCPUs (AMD EPYC).", "Together these used 81 vCPU-minutes."]}}